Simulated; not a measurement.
{"formula": "PbCO3", "space_group": "Pnma", "property": "point defect", "of": {"defect": "interstitial O"}, "method": {"name": "r²SCAN supercell at one k-point, searched from several starting structures in PBEsol, corrected for its size, and set against HSE06's band edges", "program": "VASP 6.6.1, with our DFT code for the band edges and the permittivity, and pydefect 0.10.1 for the correction"}, "notes": ["Charges from +2 to −2 were calculated, in a supercell of 80 atoms whose images lie 10.5 Å apart. There, at one mean-value k-point, away from Γ, VASP relaxed 16 defect structures with PBEsol, and then, with r²SCAN, the best at each charge that the defect held. A relaxation stops, often at its first step in the second functional, once it is predicted to gain under 4 meV more in the first or 8 meV in the second, and that gain is counted. One that runs out of steps may have up to 50 meV left. The size correction (after Kumagai and Oba) uses a static permittivity of 20 to 34 by axis.", "The remaining notes are on the crystal's structure and ground state.", "The gap in r²SCAN is typically 20 to 30% too narrow, by our tests.", "With spin–orbit coupling a gap in r²SCAN is usually too narrow, so it needn't be nearer the real one than the gap without."], "values": {"host_band_gap_eV": 4.63, "stable_charges": [2, 1, 0, -2], "transition_levels": [{"charges": "+2/+1", "above_valence_band_eV": 0.89, "below_conduction_band_eV": 3.74}, {"charges": "+1/0", "above_valence_band_eV": 0.9, "below_conduction_band_eV": 3.73}, {"charges": "0/-2", "above_valence_band_eV": 1.71, "below_conduction_band_eV": 2.92}], "formation_energy_with_fermi_level_at_valence_band_top_eV": {"+2": 1.05, "+1": 1.94, "0": 2.84, "-1": 4.69, "-2": 6.26}, "formation_energy_with_fermi_level_in_mid_gap_eV": 1.63, "growth_for_these_energies": {"favours_the_defect": "most", "chemical_potentials_from_elements_at_0_K_eV": {"O": -1.1}, "in_equilibrium_with": ["O₂ gas at 1000 K and 1 bar"]}, "opposite_growth": {"chemical_potentials_from_elements_at_0_K_eV": {"O": -2.42}, "in_equilibrium_with": ["elemental C", "solid Pb₂O(CO₃) from the Materials Project"], "adds_to_formation_energy_eV": 1.32}, "unpaired_electrons": {"+2": 0, "+1": 1, "0": 0, "-2": 0}}, "structure": {"cell": {"a": 6.094, "b": 5.189, "c": 8.529}, "sites": [["Pb", "4c", 0.2459, 0.25, 0.0831], ["C", "4c", 0.0886, 0.25, 0.7397], ["O", "4c", 0.097, 0.25, 0.5888], ["O", "8d", 0.0906, 0.0351, 0.8155]], "relaxed_in": "r²SCAN", "starting_structure": "a calculated one from the Materials Project"}, "ground_state": {"method": "r²SCAN", "program": "our DFT code", "energy_above_hull_meV_per_atom": 0, "magnetic_order": "none"}, "notes_on_the_results": {"notes": ["Aligned by the mean electrostatic potential, HSE06's valence-band top lies 0.52 eV below r²SCAN's, and its conduction-band bottom 0.30 eV above r²SCAN's, whose gap is 3.81 eV with the supercell's settings. These values leave out spin–orbit coupling, which narrows the ground state's gap by 0.27 eV. Unless it is said below, a deep level stays put while those edges move, so its depth changes by that edge's shift.", "The level (0/−2) takes more than one electron at once (negative U), and there the charge −1 lies 0.15 eV higher.", "At a charge of −2, it has 3 Pb at 2.26 to 2.32 Å and 2 O at 2.74 Å, and one O atom has moved 1.5 Å away from it. At a charge of 0, it has 1 C at 1.35 Å and 1 O at 1.45 Å, and one O atom has moved 0.8 Å away from it. At a charge of +1, with one unpaired electron and 44% of the atoms' spin on one O and one Pb, it has 1 O at 1.41 Å. At a charge of +2, it has 1 C at 1.38 Å and 1 O at 1.43 Å, and 3 O atoms have moved 0.7 to 0.9 Å off their sites.", "From its element at 0 K, whatever else that would form, it costs 1.10 eV less.", "At a charge of 0 the defect can capture an electron from the conduction-band bottom, which frees 2.77 eV. Its luminescence isn't settled, since with the atoms held the charge of −1 didn't stay on the defect, so these numbers are only for information. The atoms then rearrange, by 25.0 amu^½ Å in mass-weighted distance, and give 3.12 eV to phonons, which is more than that, so it gives off no light. Of that relaxation, 0.28 eV is the correction for the cell's size, mostly for the ions' polarisation beyond it. The motion and its forces are only those within the cell. An atom moves by 1.5 Å or more, so that distance is too long if a like site lies nearer. By the forces that set off that motion, the phonons' mean energy is 5 meV, and so the Huang–Rhys factor is 576. The two states' parabolas cross 0.01 eV up, which is the classical barrier to capture without light. Any error in HSE06's gap passes into these energies. This capture is at the level (0/−1), 1.86 eV above the valence-band top and 2.77 eV below the conduction-band bottom. That isn't among the levels above, since the state at a charge of −1 misses being stable by 0.15 eV where it comes nearest. In that state, with one unpaired electron and 81% of the atoms' spin on one O, it has 1 C at 1.29 Å, and one O atom has moved 1.1 Å away from it.", "O₂ is taken as no richer than at 1000 K and 1 bar, and all else is at 0 K. With the Fermi level less than 1.50 eV below the conduction-band bottom its energy is below zero, so it would form until it had pushed the Fermi level back.", "By this method, the last hole at a charge of +2 and +1 is bound hardly more deeply, if at all, than one that traps itself in the perfect crystal, which gains 0.83 eV with its self-interaction avoided. So it may belong or pass to the host, and those charges may not be stable. The charge +1 is stable by only 0.01 eV, which is within this method's error, so it may not be stable at all. Each charge's spin was chosen at a k-point that splits degenerate levels, and in PBEsol unless another came close there, so a higher one may be the true one. Only its likeliest places were calculated, so a lower one may have been missed. Only the nearest neighbours are listed, so longer bonds may be left out. In such a compound of Pb, HSE06's gap may be too wide as well as too narrow, and the levels' depths err with it. The edges' error also passes into the formation energies of charged states, and of those with a shallow or localised carrier.", "The remaining notes are on the crystal's structure and ground state.", "The crystal's relaxation began in space group P2_1/c with 20 atoms in the primitive cell, and ended within 0.03 Å of the higher symmetry of space group Pnma."], "on_the_method": {"known_error": "This sort of defect wasn't checked systematically, but donors' levels deeper than 0.1 eV were 0.4 eV from measured ones on average, and anion vacancies' 0.6 eV; formation energies were 0.5 eV off for Schottky and Frenkel pairs, nearly all in halides, and a like calculation of neutral oxygen vacancies was 0.8 eV off."}}, "run_times": {"this_property": ["Our DFT code, r²SCAN single point, 2 runs (20 atoms): 13 s (36 k-points) and 24 s (144 k-points) on 4 vCPUs (AMD EPYC).", "Our DFT code, HSE06 single point with band energies (20 atoms, 24 k-points, bands at 1 k-point): 44 s on 16 vCPUs (AMD EPYC).", "Our DFT code, r²SCAN single point with band energies (20 atoms, 90 k-points, bands at 4 k-points): 19 s on 4 vCPUs (AMD EPYC).", "Our DFT code, r²SCAN DFPT Γ-point phonons, permittivity and Born charges with their ground state (20 atoms, 36 k-points, further k-points of its own for the field's response): 36 s on 16 vCPUs (AMD EPYC).", "pydefect, finite-size charge corrections, 19 runs: 2 to 3 s each on 4 vCPUs, summing to 39 s.", "Its runs, timed or not, include those on the perfect crystal, and any on an element, but not those behind its hull of competing phases."]}}